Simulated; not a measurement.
{"formula": "Mg2Ir2Al3", "space_group": "C2/m", "property": "Mössbauer parameters", "of": {"nucleus": "193Ir"}, "method": {"name": "r²SCAN", "program": "dft", "known_error": "These runs use's own PAW data, which differ from the ground state's."}, "notes": ["Spin–orbit coupling is left out, which can move the gradients at and beside Ir. In our tests it moved some heavy elements' by next to nothing, and Bi's in Bi₂Se₃ by over half."], "values": {"sites": {"Ir": {"isomer_shift_mm_per_s": 0.89, "quadrupole_splitting_mm_per_s": -3.56, "Vzz_1e21_V_per_m2": -22.6, "asymmetry": 0.36, "Vzz_axis": "towards a neighbouring Al"}}}, "structure": {"cell": {"a": 9.58, "b": 3.889, "c": 6.948, "beta": 113.18}, "sites": [["Mg", "4i", 0.348, 0, 0.1971], ["Ir", "4i", 0.3629, 0, 0.7914], ["Al", "2a", 0, 0, 0], ["Al", "4i", 0.1406, 0, 0.4439]], "relaxed_in": "r²SCAN", "starting_structure": "a calculated one from the Alexandria database"}, "ground_state": {"method": "r²SCAN", "program": "dft", "energy_above_hull_meV_per_atom": 53, "magnetic_order": "none"}, "notes_on_the_results": {"notes": ["The parameters are for atoms at rest. Velocities are for the γ ray of 73 keV. The splitting has the sign of eQVzz, for the ground level's tabulated quadrupole moment Q of +751 mb (Stone, IAEA, INDC(NDS)-0833, 2021).", "By Löwdin's projections in the DFT code, Ir's d orbitals hold 8.45 electrons, and dxy + dx²−y² − (dxz + dyz)/2 − dz² is +0.09, with z along the axis of Vzz. These counts move charge from anions to cations, so they compare only between sites with like neighbours, and to about 0.03 electron. A positive imbalance makes Vzz more positive, but uneven p orbitals, which aren't counted, often outweigh it.", "The isomer shift is against Ir metal, from the density at the nucleus by a straight line that is fitted to the measured shifts of 7 sites. So few sites make the known error itself unsure, and five of them are complex ions, which we calculated in salts of our own choice."]}, "run_times": {"this_property": ["r²SCAN single point with electric field gradients (7 atoms, 3,600 k-points): 2.1 min on 4 vCPUs (Intel Xeon).", "r²SCAN single point with electric field gradients on a coarser k-mesh as a check (7 atoms, 1,728 k-points): 75 s on 4 vCPUs (Intel Xeon).", "r²SCAN single point (7 atoms, 810 k-points): 9 s on 16 vCPUs (AMD EPYC).", "Together these used 16 vCPU-minutes."]}}